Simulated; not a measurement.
{"formula": "Ca2LuNbO6", "space_group": "P2_1/c", "property": "orbital make-up of the electronic states", "method": {"name": "r²SCAN, with Löwdin's projections of the states", "program": "our DFT code", "known_error": "In our tests on 61 crystals, our DFT code and VASP agreed within 0.05 eV on a centre and 1 point on a share nine times in ten, but another choice of orbitals often changes a share by 10 to 60% of itself, and typically moves a centre by 0.1 eV, or by 0.3 for an early metal's d and 0.7 for a metal's p."}, "notes": ["Our DFT code projects the states on free atoms' orbitals, made orthogonal by Löwdin's method, and our own script averages over energy, so counts and shares are approximate.", "A shell's centre is the mean energy of the middle 80% of its filled states, over all its element's atoms, and its marks are the means around their 10% and 90% points. Its count includes its share of the bonds, so a formally empty shell has one too.", "What a shell has below the lowest energy that is counted, as in the 2s bands of N, O and F, is left out, so its count can be short.", "Energies are from the valence-band top, and states are counted down to −12 eV. A shell may have gaps between its marks, so its centre is a mean and needn't be a level. Weight in a distant band can pull a mark far out, and the centre too.", "The shares of the highest filled and the lowest empty state are means over any states that are degenerate with them. Those within 0.3 eV can differ, since a flatter band nearby can outweigh that state.", "The rest of the states lies in shells that aren't named, such as most elements' outer s, or in no orbital, as between the atoms. Most metals' empty p shells aren't projected on, so their neighbours' counts and shares take in part of that weight.", "The empty d shell of Ca is projected on for the shares, and not for the counts.", "The d shells of Ca and Lu are wide enough to take in part of the neighbours' states, so their weight in the filled states can be too high.", "r²SCAN puts Lu's filled 4f levels too high, so their centre is too shallow, and their share of the highest filled states can be too high.", "These states are calculated without spin–orbit coupling, which would split Lu 4f.", "The remaining notes are on the crystal's structure and ground state.", "In a wide-gap oxide of Ti, V, Nb, Ta, Mo or W, the gap in r²SCAN is typically 0 to 15% below the measured edge of absorption, by our tests."], "caution": "The crystal's structure or ground state is in some doubt; see the notes after the results.", "structure": {"cell": {"a": 5.552, "b": 5.766, "c": 9.719, "beta": 124.76}, "sites": [["Ca", "4e", 0.2623, 0.054, 0.7477], ["Lu", "2a", 0, 0, 0], ["Nb", "2d", 0.5, 0, 0.5], ["O", "4e", 0.1546, 0.0432, 0.2634], ["O", "4e", 0.2637, 0.6876, 0.0538], ["O", "4e", 0.3785, 0.213, 0.0617]], "relaxed_in": "r²SCAN", "starting_structure": "a calculated one from the Open Quantum Materials Database"}, "values": {"filled_shells": {"Lu 5d": {"electrons_per_atom": 1.3, "centre_eV": -2.5, "lower_mark_eV": -3.9, "upper_mark_eV": -1.0}, "Lu 4f": {"electrons_per_atom": 14.0, "centre_eV": -1.26, "lower_mark_eV": -1.8, "upper_mark_eV": -0.6}, "Nb 4d": {"electrons_per_atom": 2.5, "centre_eV": -3.45, "lower_mark_eV": -4.0, "upper_mark_eV": -2.1}, "O 2p": {"electrons_per_atom": 5.1, "centre_eV": -1.83, "lower_mark_eV": -3.7, "upper_mark_eV": -0.4}}, "shares_within_0.3_eV_of_the_valence_band_top_percent": {"O 2p": 75, "Lu 4f": 21, "Ca 3d": 1, "Nb 4d": 1, "Lu 5d": 1, "the rest": 2}, "shares_within_0.3_eV_of_the_conduction_band_bottom_percent": {"Nb 4d": 67, "Lu 5d": 13, "O 2p": 13, "Ca 3d": 4, "the rest": 3}, "shares_of_the_highest_filled_state_percent": {"O 2p": 78, "Lu 4f": 19, "Ca 3d": 1, "the rest": 2}, "shares_of_the_lowest_empty_state_percent": {"Nb 4d": 67, "Lu 5d": 18, "O 2p": 10, "Ca 3d": 3, "the rest": 3}}, "ground_state": {"method": "r²SCAN", "program": "our DFT code", "energy_above_hull_meV_per_atom": 0, "magnetic_order": "none"}, "notes_on_the_results": {"notes": ["The remaining notes are on the crystal's structure and ground state.", "Learned potentials relaxed some other structures of this formula and put them higher, and DFT didn't calculate them, so one may still be lower."]}, "run_times": {"this_property": ["Our DFT code, r²SCAN single point with density of states, 2 runs (20 atoms, 100 k-points, 700-point k-mesh for the density of states): 45 to 48 s each on 16 vCPUs (AMD EPYC).", "Of these, the runs added for the analysis of the shells (methods run: r²SCAN) used 12 vCPU-minutes.", "Of these, the runs added for the analysis of the band edges (methods run: r²SCAN) used 13 vCPU-minutes.", "A calculation may also rest on runs that weren't added for it."]}}